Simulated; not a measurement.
{"pair": "Mg–Y", "atomic_numbers": [12, 39], "series": ["Short-range repulsion between Mg and another atom", "Short-range repulsion between Y and another atom"], "about": "The energy of two neutral atoms as they're pushed together, over that of the separate atoms in the same method. It sets how an ion scatters and slows in plasma etching, sputtering and implantation. Each value is that of the lowest electronic state found with the nuclei at rest. A real collision can be too fast to stay in that state, and can eject electrons, and in a solid the neighbours change the last few eV.", "method": "All-electron calculations in PySCF, spin-unrestricted, with scalar relativity (spin-free X2C), Gaussian nuclei, density fitting and no spin–orbit coupling. The basis is Dyall's uncontracted all-electron triple-zeta one, to which we added even-tempered diffuse functions, and d and f functions in its gaps. It has no counterpoise correction. Of the functionals, r²SCAN is the main one, and only ωB97M-V has a term for dispersion.", "search": "At each distance r²SCAN searched the spins and the numbers of filled σ, π, δ and φ orbitals, in the like double-zeta basis, with real orbitals and the symmetry C2v. It moved one electron at a time, tried the neighbouring distances' configurations and orbitals, and tried opposite spins on the two atoms. The other methods ranked up to twelve of its configurations within 2 eV of its lowest, in that basis. Its own lowest few and each of theirs were then run in the triple-zeta basis, where each method gives its lowest. They all start from r²SCAN's orbitals, so they can miss a state that it puts higher or lacks, as where Hartree–Fock would part the two spins further, or slide into another of the same symmetry. No solution's stability was tested, so one may be a saddle point, and too high. For each free atom, up to eight within 2 eV were run in every method. A d-block atom was also run from every high-spin filling of its s and d orbitals, and of their hybrids. Under about 100 eV, Hartree–Fock then made a like search of its own for the pair, and gives the lower of its two results. MP2 and CCSD(T) weren't run on that search's states.", "correlated_methods": "CCSD(T) is unrestricted MP2 in the triple-zeta basis, plus the difference between CCSD(T) and MP2 in the double-zeta one, without its highest empty orbitals. For the pair it's the lowest over the configurations that are lowest in r²SCAN, ωB97M-V or MP2. A run with an amplitude over 0.6 has broken down, and isn't counted, for the pair or for an atom. CCSD(T) also needs the same Hartree–Fock determinant in both bases. So under 100 eV it isn't given where a jump in the difference between their MP2 correlation energies suggests otherwise, as at about 0.2% of points. MP2 and CCSD(T) correlate the outer 31 of the 51 electrons, and are given only at distances where a gap still lies between those and the rest. In MP2 tests of four heavy pairs that freeze shallow shells, that raised the repulsion by up to 4% at 20 to 110 eV, and by up to 16% at a few eV.", "formulas": "ZBL, Kr–C and Molière aren't calculations of this pair. They're the general screened Coulomb formulas that simulators of sputtering and implantation use, with the last two on Firsov's screening length, as in SDTrimSP's manual (Mutzke et al., report IPP 2019-02).", "numerical_checks": "A sample of 89 pairs was searched again, about twice as widely. Atoms with open d shells are the hardest to search, and there is one such atom in 39 of those pairs, and two in 14. Of the sample's 1845 distances, the second search was over 0.05 eV lower at 5 (at worst by 0.08 eV, for Mg–La at 2.2 Å, or 4% of its energy of 2.11 eV), and the first at 4 (at worst by 0.12 eV, for Br–Zr at 2 Å, or 7.1% of its energy of -1.67 eV). At 24 test geometries of 12 pairs, a much finer grid, exact integrals on the same density, and dropping fewer nearly dependent functions each moved r²SCAN's repulsion by at most 0.004 eV, and at most 0.7%.", "lab_check": "This sort of pair hasn't been checked against measurements, which we have only for pairs of noble gases. Pairs of noble gases missed our check against 26 curves of 14 pairs, which were fitted to the scattering of fast beams between 1954 and 1974, and mostly come from one review (Leonas, Sov. Phys. Usp. 15, 266 (1973)). At the middles of those curves, from 0.4 to 78 eV, r²SCAN's closest approach is off by a mean 5.4% (the mark was 5%, the signed mean is +3.7% and the worst 13%), CCSD(T)'s by 5.4% and the ZBL formula's by 9.7%. In its changes between pairs, of a mean 0.61 Å, r²SCAN is off by 21% (the mark was a third), with the right sign in 219 of the 222 over 0.1 Å.", "doubts": ["Some of these results are doubtful; see the notes after them."], "free_atoms_in_r²SCAN": {"Mg": {"spin": 0, "highest_filled_level_eV": -4.82}, "Y": {"spin": 1, "highest_filled_level_eV": -3.2}}, "energies_eV": [{"distance_Å": 0.2, "r²SCAN": 8859.4, "LDA": 8843.9, "PBE0": 8857.1, "ωB97M-V": 8861.2, "Hartree–Fock": 8871.2, "ZBL": 8670.6, "Kr–C": 8654.4, "Molière": 8384.9}, {"distance_Å": 0.25, "r²SCAN": 5512.5, "LDA": 5499.6, "PBE0": 5510.7, "ωB97M-V": 5514.1, "Hartree–Fock": 5523.7, "MP2": 5516.5, "CCSD(T)": 5517.9, "ZBL": 5381.1, "Kr–C": 5426.7, "Molière": 5357.4}, {"distance_Å": 0.3, "r²SCAN": 3593.7, "LDA": 3582.9, "PBE0": 3592.0, "ωB97M-V": 3594.9, "Hartree–Fock": 3601.9, "MP2": 3596.0, "CCSD(T)": 3597.0, "ZBL": 3532.3, "Kr–C": 3599.9, "Molière": 3654.0}, {"distance_Å": 0.35, "r²SCAN": 2456.4, "LDA": 2446.9, "PBE0": 2455.0, "ωB97M-V": 2457.5, "Hartree–Fock": 2463.6, "MP2": 2458.1, "CCSD(T)": 2459.0, "ZBL": 2417.0, "Kr–C": 2485.0, "Molière": 2609.1}, {"distance_Å": 0.4, "r²SCAN": 1754.3, "LDA": 1745.7, "PBE0": 1753.1, "ωB97M-V": 1755.4, "Hartree–Fock": 1761.4, "MP2": 1755.8, "CCSD(T)": 1756.8, "ZBL": 1708.4, "Kr–C": 1767.8, "Molière": 1925.5}, {"distance_Å": 0.45, "r²SCAN": 1296.8, "LDA": 1289.0, "PBE0": 1295.9, "ωB97M-V": 1297.9, "Hartree–Fock": 1304.3, "MP2": 1298.4, "CCSD(T)": 1299.5, "ZBL": 1239.6, "Kr–C": 1288.0, "Molière": 1455.7}, {"distance_Å": 0.5, "r²SCAN": 974.0, "LDA": 967.2, "PBE0": 973.3, "ωB97M-V": 975.1, "Hartree–Fock": 981.3, "MP2": 975.2, "CCSD(T)": 976.3, "ZBL": 919.1, "Kr–C": 957.1, "Molière": 1120.5}, {"distance_Å": 0.6, "r²SCAN": 550.5, "LDA": 546.0, "PBE0": 550.1, "ωB97M-V": 551.5, "Hartree–Fock": 554.9, "MP2": 550.7, "CCSD(T)": 551.4, "ZBL": 531.7, "Kr–C": 554.4, "Molière": 689.8}, {"distance_Å": 0.7, "r²SCAN": 326.1, "LDA": 322.7, "PBE0": 325.9, "ωB97M-V": 326.9, "Hartree–Fock": 329.5, "MP2": 326.3, "CCSD(T)": 326.5, "ZBL": 324.0, "Kr–C": 337.7, "Molière": 439.7}, {"distance_Å": 0.8, "r²SCAN": 207.2, "LDA": 204.3, "PBE0": 207.1, "ωB97M-V": 207.9, "Hartree–Fock": 210.0, "MP2": 207.6, "CCSD(T)": 207.7, "ZBL": 205.1, "Kr–C": 213.7, "Molière": 286.9}, {"distance_Å": 0.9, "r²SCAN": 139.9, "LDA": 137.4, "PBE0": 139.8, "ωB97M-V": 140.5, "Hartree–Fock": 142.3, "MP2": 140.5, "CCSD(T)": 140.5, "ZBL": 133.8, "Kr–C": 139.4, "Molière": 190.4}, {"distance_Å": 1.0, "r²SCAN": 97.74, "LDA": 95.77, "PBE0": 97.77, "ωB97M-V": 98.57, "Hartree–Fock": 100.2, "MP2": 98.59, "CCSD(T)": 98.71, "ZBL": 89.4, "Kr–C": 93.02, "Molière": 128.0}, {"distance_Å": 1.1, "r²SCAN": 68.71, "LDA": 66.93, "PBE0": 68.77, "ωB97M-V": 69.56, "Hartree–Fock": 71.43, "MP2": 69.68, "CCSD(T)": 69.81, "ZBL": 60.95, "Kr–C": 63.21, "Molière": 86.92}, {"distance_Å": 1.2, "r²SCAN": 47.82, "LDA": 46.49, "PBE0": 48.0, "ωB97M-V": 48.83, "Hartree–Fock": 50.44, "MP2": 48.85, "CCSD(T)": 48.99, "ZBL": 42.28, "Kr–C": 43.57, "Molière": 59.53}, {"distance_Å": 1.3, "r²SCAN": 33.19, "LDA": 32.15, "PBE0": 33.42, "ωB97M-V": 34.19, "Hartree–Fock": 35.5, "MP2": 34.25, "CCSD(T)": 34.35, "ZBL": 29.8, "Kr–C": 30.37, "Molière": 41.06}, {"distance_Å": 1.4, "r²SCAN": 23.21, "LDA": 22.44, "PBE0": 23.49, "ωB97M-V": 24.22, "Hartree–Fock": 25.25, "MP2": 24.31, "CCSD(T)": 24.37, "ZBL": 21.3, "Kr–C": 21.36, "Molière": 28.49}, {"distance_Å": 1.5, "r²SCAN": 16.46, "LDA": 15.72, "PBE0": 16.78, "ωB97M-V": 17.29, "Hartree–Fock": 18.28, "MP2": 17.41, "CCSD(T)": 17.46, "ZBL": 15.43, "Kr–C": 15.14, "Molière": 19.87}, {"distance_Å": 1.6, "r²SCAN": 11.9, "LDA": 11.2, "PBE0": 12.12, "ωB97M-V": 12.61, "Hartree–Fock": 13.36, "MP2": 12.59, "CCSD(T)": 12.66, "ZBL": 11.31, "Kr–C": 10.79, "Molière": 13.92}, {"distance_Å": 1.8, "r²SCAN": 6.48, "LDA": 6.023, "PBE0": 6.705, "ωB97M-V": 7.152, "Hartree–Fock": 7.489, "MP2": 7.236, "CCSD(T)": 7.183, "ZBL": 6.284, "Kr–C": 5.563, "Molière": 6.906}, {"distance_Å": 2.0, "r²SCAN": 3.457, "LDA": 3.085, "PBE0": 3.673, "ωB97M-V": 4.159, "Hartree–Fock": 4.322, "MP2": 4.303, "CCSD(T)": 4.177, "ZBL": 3.628, "Kr–C": 2.91, "Molière": 3.47}, {"distance_Å": 2.2, "r²SCAN": 1.719, "LDA": 1.4, "PBE0": 1.887, "ωB97M-V": 2.421, "Hartree–Fock": 2.44, "MP2": 2.585, "CCSD(T)": 2.406, "ZBL": 2.162, "Kr–C": 1.54, "Molière": 1.761}, {"distance_Å": 2.4, "r²SCAN": 0.684, "LDA": 0.455, "PBE0": 0.853, "ωB97M-V": 1.423, "Hartree–Fock": 1.323, "MP2": 1.641, "CCSD(T)": 1.387, "ZBL": 1.322, "Kr–C": 0.822, "Molière": 0.901}, {"distance_Å": 2.6, "r²SCAN": 0.116, "LDA": -0.018, "PBE0": 0.31, "ωB97M-V": 0.836, "Hartree–Fock": 0.723, "MP2": 1.152, "CCSD(T)": 0.777, "ZBL": 0.826, "Kr–C": 0.442, "Molière": 0.465}, {"distance_Å": 2.8, "r²SCAN": -0.146, "LDA": -0.262, "PBE0": 0.081, "ωB97M-V": 0.365, "Hartree–Fock": 0.471, "MP2": 0.317, "CCSD(T)": 0.223, "ZBL": 0.524, "Kr–C": 0.239, "Molière": 0.241}, {"distance_Å": 3.0, "r²SCAN": -0.254, "LDA": -0.453, "PBE0": -0.143, "ωB97M-V": 0.105, "Hartree–Fock": 0.406, "MP2": 0.044, "CCSD(T)": -0.013, "ZBL": 0.337, "Kr–C": 0.13, "Molière": 0.125}], "closest_approach": {"about": "The turning point of a head-on collision with that energy in the centre-of-mass frame, by interpolating each method's energies.", "values": [{"energy_eV": 1, "distance_Å": {"r²SCAN": 2.326, "LDA": 2.27, "PBE0": 2.362, "ωB97M-V": 2.539, "Hartree–Fock": 2.489, "MP2": 2.636, "CCSD(T)": 2.523, "ZBL": 2.518, "Kr–C": 2.337, "Molière": 2.369}, "formulas'_errors_in_%_of_r²SCAN's_distance": {"ZBL": 8.2, "Kr–C": 0.5, "Molière": 1.8}, "of_the_methods_but_Hartree–Fock": {"spread_in_%_of_r²SCAN's_distance": 15.8, "against_ZBL": "they disagree on the sign"}}, {"energy_eV": 3, "distance_Å": {"r²SCAN": 2.043, "LDA": 2.008, "PBE0": 2.063, "ωB97M-V": 2.12, "Hartree–Fock": 2.129, "MP2": 2.14, "CCSD(T)": 2.12, "ZBL": 2.072, "Kr–C": 1.991, "Molière": 2.043}, "formulas'_errors_in_%_of_r²SCAN's_distance": {"ZBL": 1.4, "Kr–C": -2.6, "Molière": 0.0}, "of_the_methods_but_Hartree–Fock": {"spread_in_%_of_r²SCAN's_distance": 6.5, "against_ZBL": "they disagree on the sign"}}, {"energy_eV": 10, "distance_Å": {"r²SCAN": 1.656, "LDA": 1.636, "PBE0": 1.663, "ωB97M-V": 1.679, "Hartree–Fock": 1.698, "MP2": 1.68, "CCSD(T)": 1.681, "ZBL": 1.641, "Kr–C": 1.623, "Molière": 1.694}, "formulas'_errors_in_%_of_r²SCAN's_distance": {"ZBL": -0.9, "Kr–C": -2.0, "Molière": 2.3}, "of_the_methods_but_Hartree–Fock": {"spread_in_%_of_r²SCAN's_distance": 2.7, "against_ZBL": "they disagree on the sign"}}, {"energy_eV": 30, "distance_Å": {"r²SCAN": 1.328, "LDA": 1.319, "PBE0": 1.33, "ωB97M-V": 1.338, "Hartree–Fock": 1.349, "MP2": 1.338, "CCSD(T)": 1.339, "ZBL": 1.298, "Kr–C": 1.303, "Molière": 1.386}, "formulas'_errors_in_%_of_r²SCAN's_distance": {"ZBL": -2.3, "Kr–C": -1.8, "Molière": 4.4}, "of_the_methods_but_Hartree–Fock": {"spread_in_%_of_r²SCAN's_distance": 1.5, "against_ZBL": "all stop the atoms farther apart"}}, {"energy_eV": 100, "distance_Å": {"r²SCAN": 0.994, "LDA": 0.988, "PBE0": 0.994, "ωB97M-V": 0.996, "Hartree–Fock": 1.001, "MP2": 0.996, "CCSD(T)": 0.996, "ZBL": 0.972, "Kr–C": 0.982, "Molière": 1.063}, "formulas'_errors_in_%_of_r²SCAN's_distance": {"ZBL": -2.2, "Kr–C": -1.2, "Molière": 7.0}, "of_the_methods_but_Hartree–Fock": {"spread_in_%_of_r²SCAN's_distance": 0.8, "against_ZBL": "all stop the atoms farther apart"}}, {"energy_eV": 300, "distance_Å": {"r²SCAN": 0.717, "LDA": 0.715, "PBE0": 0.717, "ωB97M-V": 0.718, "Hartree–Fock": 0.72, "MP2": 0.718, "CCSD(T)": 0.718, "ZBL": 0.716, "Kr–C": 0.725, "Molière": 0.789}, "formulas'_errors_in_%_of_r²SCAN's_distance": {"ZBL": -0.2, "Kr–C": 1.1, "Molière": 10.0}, "of_the_methods_but_Hartree–Fock": {"spread_in_%_of_r²SCAN's_distance": 0.4, "against_ZBL": "they disagree on the sign"}}, {"energy_eV": 1000, "distance_Å": {"r²SCAN": 0.4954, "LDA": 0.4942, "PBE0": 0.4953, "ωB97M-V": 0.4956, "Hartree–Fock": 0.4967, "MP2": 0.4956, "CCSD(T)": 0.4958, "ZBL": 0.4856, "Kr–C": 0.4924, "Molière": 0.523}, "formulas'_errors_in_%_of_r²SCAN's_distance": {"ZBL": -2.0, "Kr–C": -0.6, "Molière": 5.5}, "of_the_methods_but_Hartree–Fock": {"spread_in_%_of_r²SCAN's_distance": 0.3, "against_ZBL": "all stop the atoms farther apart"}}, {"energy_eV": 3000, "distance_Å": {"r²SCAN": 0.323, "LDA": 0.3226, "PBE0": 0.3229, "ωB97M-V": 0.323, "Hartree–Fock": 0.3233, "MP2": 0.3231, "CCSD(T)": 0.3231, "ZBL": 0.3209, "Kr–C": 0.324, "Molière": 0.3286}, "formulas'_errors_in_%_of_r²SCAN's_distance": {"ZBL": -0.6, "Kr–C": 0.3, "Molière": 1.7}, "of_the_methods_but_Hartree–Fock": {"spread_in_%_of_r²SCAN's_distance": 0.2, "against_ZBL": "all stop the atoms farther apart"}}]}, "momentum_transfer_cross_section": {"about": "The classical scattering integral of 1 − cos θ over the impact area, at that energy in the centre-of-mass frame, by our own quadrature. A calculated curve counts only where it's positive, so the pair's attraction is left out. The nuclear stopping is the energy that the moving atom loses to one at rest, integrated over the impact area, and so is that area times half its loss in a head-on collision. It's for the elements' mean masses, and leaves out electronic stopping.", "values": [{"energy_eV": 100, "area_Å²": {"r²SCAN": 3.77, "LDA": 3.73, "PBE0": 3.77, "ωB97M-V": 3.79, "Hartree–Fock": 3.85, "MP2": 3.79, "CCSD(T)": 3.8, "ZBL": 3.56, "Kr–C": 3.63, "Molière": 4.21}, "formulas'_errors_in_%_of_r²SCAN's_area": {"ZBL": -5.8, "Kr–C": -3.8, "Molière": 11.5}, "nuclear_stopping": {"Mg on Y": {"energy_in_the_laboratory_eV": 127, "eV_Å²": {"r²SCAN": 162.0, "ZBL": 153.0}}, "Y on Mg": {"energy_in_the_laboratory_eV": 466, "eV_Å²": {"r²SCAN": 593.0, "ZBL": 559.0}}}}, {"energy_eV": 300, "area_Å²": {"r²SCAN": 2.04, "LDA": 2.02, "PBE0": 2.04, "ωB97M-V": 2.04, "Hartree–Fock": 2.05, "MP2": 2.04, "CCSD(T)": 2.04, "ZBL": 2.0, "Kr–C": 2.05, "Molière": 2.43}, "formulas'_errors_in_%_of_r²SCAN's_area": {"ZBL": -1.8, "Kr–C": 0.6, "Molière": 19.4}, "nuclear_stopping": {"Mg on Y": {"energy_in_the_laboratory_eV": 382, "eV_Å²": {"r²SCAN": 263.0, "ZBL": 258.0}}, "Y on Mg": {"energy_in_the_laboratory_eV": 1397, "eV_Å²": {"r²SCAN": 961.0, "ZBL": 943.0}}}}, {"energy_eV": 1000, "area_Å²": {"r²SCAN": 0.989, "LDA": 0.984, "PBE0": 0.988, "ωB97M-V": 0.989, "Hartree–Fock": 0.993, "MP2": 0.989, "CCSD(T)": 0.989, "ZBL": 0.965, "Kr–C": 0.992, "Molière": 1.15}, "formulas'_errors_in_%_of_r²SCAN's_area": {"ZBL": -2.4, "Kr–C": 0.3, "Molière": 16.5}, "nuclear_stopping": {"Mg on Y": {"energy_in_the_laboratory_eV": 1273, "eV_Å²": {"r²SCAN": 425.0, "ZBL": 414.0}}, "Y on Mg": {"energy_in_the_laboratory_eV": 4658, "eV_Å²": {"r²SCAN": 1550.0, "ZBL": 1520.0}}}}, {"energy_eV": 3000, "area_Å²": {"r²SCAN": 0.455, "LDA": 0.454, "PBE0": 0.455, "ωB97M-V": 0.456, "Hartree–Fock": 0.457, "MP2": 0.456, "CCSD(T)": 0.456, "ZBL": 0.446, "Kr–C": 0.457, "Molière": 0.494}, "formulas'_errors_in_%_of_r²SCAN's_area": {"ZBL": -2.1, "Kr–C": 0.4, "Molière": 8.4}, "nuclear_stopping": {"Mg on Y": {"energy_in_the_laboratory_eV": 3820, "eV_Å²": {"r²SCAN": 587.0, "ZBL": 574.0}}, "Y on Mg": {"energy_in_the_laboratory_eV": 13974, "eV_Å²": {"r²SCAN": 2150.0, "ZBL": 2100.0}}}}]}, "electronic_states": {"about": "In r²SCAN. The screening is the energy as a share of the bare nuclei's repulsion. The spin is the excess of electrons with one spin over those with the other, or 2S. Where S² is well over S(S + 1), the determinant mixes several spin states, and its spin needn't be the true ground state's. Other methods' spins are given where their lowest configuration's differs. A dipole is positive if the second atom's end is. The next configuration's energy is over the lowest's, and is given only where one that was run lies within 1 eV. It has to differ in its numbers of σ, π, δ or φ electrons, or of doubly filled orbitals.", "values": [{"distance_Å": 0.2, "screening": 0.263, "electrons": "23 σ, 20 π, 8 δ", "spin": 1, "S²": 0.75, "highest_filled_level_eV": -2.75, "dipole_D": -1.38, "next_configuration_eV": 0.79, "starts_tried": 5}, {"distance_Å": 0.25, "screening": 0.204, "electrons": "22 σ, 21 π, 8 δ", "spin": 1, "S²": 0.75, "highest_filled_level_eV": -2.61, "dipole_D": 2.14, "starts_tried": 6}, {"distance_Å": 0.3, "screening": 0.16, "electrons": "22 σ, 21 π, 8 δ", "spin": 1, "S²": 0.75, "highest_filled_level_eV": -3.59, "dipole_D": 2.44, "starts_tried": 14}, {"distance_Å": 0.35, "screening": 0.128, "electrons": "22 σ, 21 π, 8 δ", "spin": 1, "S²": 0.75, "highest_filled_level_eV": -3.11, "dipole_D": 2.87, "starts_tried": 12}, {"distance_Å": 0.4, "screening": 0.104, "electrons": "22 σ, 21 π, 8 δ", "spin": 1, "S²": 0.75, "highest_filled_level_eV": -2.57, "dipole_D": 3.42, "starts_tried": 12}, {"distance_Å": 0.45, "screening": 0.0866, "electrons": "22 σ, 21 π, 8 δ", "spin": 1, "S²": 0.75, "highest_filled_level_eV": -2.14, "dipole_D": 4.06, "next_configuration_eV": 0.84, "starts_tried": 12}, {"distance_Å": 0.5, "screening": 0.0723, "electrons": "22 σ, 21 π, 8 δ", "spin": 1, "S²": 0.76, "highest_filled_level_eV": -1.99, "dipole_D": 4.04, "next_configuration_eV": 0.55, "starts_tried": 16}, {"distance_Å": 0.6, "screening": 0.049, "electrons": "23 σ, 20 π, 8 δ", "spin": 1, "S²": 0.75, "highest_filled_level_eV": -3.26, "dipole_D": 2.38, "next_configuration_eV": 0.69, "starts_tried": 18}, {"distance_Å": 0.7, "screening": 0.0339, "electrons": "24 σ, 20 π, 7 δ", "spin": 1, "S²": 0.75, "highest_filled_level_eV": -4.24, "dipole_D": 3.67, "spin_in_other_methods": {"Hartree–Fock": 5}, "next_configuration_eV": 0.65, "starts_tried": 22}, {"distance_Å": 0.8, "screening": 0.0246, "electrons": "24 σ, 20 π, 7 δ", "spin": 1, "S²": 0.76, "highest_filled_level_eV": -3.89, "dipole_D": 3.57, "spin_in_other_methods": {"Hartree–Fock": 5}, "next_configuration_eV": 0.69, "starts_tried": 16}, {"distance_Å": 0.9, "screening": 0.0187, "electrons": "24 σ, 20 π, 7 δ", "spin": 1, "S²": 0.76, "highest_filled_level_eV": -3.27, "dipole_D": 3.31, "spin_in_other_methods": {"Hartree–Fock": 5}, "next_configuration_eV": 0.31, "starts_tried": 19}, {"distance_Å": 1.0, "screening": 0.0145, "electrons": "24 σ, 21 π, 6 δ", "spin": 3, "S²": 3.85, "highest_filled_level_eV": -3.18, "dipole_D": 4.14, "spin_in_other_methods": {"LDA": 1, "Hartree–Fock": 5}, "next_configuration_eV": 0.35, "starts_tried": 15}, {"distance_Å": 1.1, "screening": 0.0112, "electrons": "24 σ, 21 π, 6 δ", "spin": 3, "S²": 3.89, "highest_filled_level_eV": -3.27, "dipole_D": 3.52, "spin_in_other_methods": {"Hartree–Fock": 5}, "next_configuration_eV": 0.18, "starts_tried": 23}, {"distance_Å": 1.2, "screening": 0.00851, "electrons": "24 σ, 22 π, 5 δ", "spin": 3, "S²": 3.85, "highest_filled_level_eV": -3.43, "dipole_D": 3.39, "next_configuration_eV": 0.52, "starts_tried": 20}, {"distance_Å": 1.3, "screening": 0.0064, "electrons": "24 σ, 22 π, 5 δ", "spin": 3, "S²": 3.87, "highest_filled_level_eV": -3.1, "dipole_D": 3.41, "next_configuration_eV": 0.67, "starts_tried": 19}, {"distance_Å": 1.4, "screening": 0.00482, "electrons": "24 σ, 22 π, 5 δ", "spin": 3, "S²": 3.89, "highest_filled_level_eV": -2.91, "dipole_D": 3.56, "next_configuration_eV": 0.37, "starts_tried": 21}, {"distance_Å": 1.5, "screening": 0.00366, "electrons": "24 σ, 22 π, 5 δ", "spin": 3, "S²": 3.91, "highest_filled_level_eV": -2.79, "dipole_D": 3.73, "spin_in_other_methods": {"LDA": 1, "PBE0": 1, "ωB97M-V": 1, "CCSD(T)": 1}, "next_configuration_eV": 0.16, "starts_tried": 23}, {"distance_Å": 1.6, "screening": 0.00282, "electrons": "24 σ, 22 π, 5 δ", "spin": 3, "S²": 3.93, "highest_filled_level_eV": -2.7, "dipole_D": 3.87, "spin_in_other_methods": {"LDA": 1, "PBE0": 1, "ωB97M-V": 1, "Hartree–Fock": 1, "MP2": 1, "CCSD(T)": 1}, "next_configuration_eV": 0.03, "starts_tried": 20}, {"distance_Å": 1.8, "screening": 0.00173, "electrons": "25 σ, 22 π, 4 δ", "spin": 1, "S²": 1.83, "highest_filled_level_eV": -3.3, "dipole_D": 2.73, "spin_in_other_methods": {"LDA": 3, "PBE0": 3, "ωB97M-V": 3, "MP2": 3, "CCSD(T)": 3}, "next_configuration_eV": 0.03, "starts_tried": 16}, {"distance_Å": 2.0, "screening": 0.00103, "electrons": "25 σ, 22 π, 4 δ", "spin": 1, "S²": 1.85, "highest_filled_level_eV": -3.39, "dipole_D": 2.2, "spin_in_other_methods": {"LDA": 3, "PBE0": 3, "ωB97M-V": 3, "MP2": 3, "CCSD(T)": 3}, "next_configuration_eV": 0.35, "starts_tried": 18}, {"distance_Å": 2.2, "screening": 0.000561, "electrons": "25 σ, 22 π, 4 δ", "spin": 1, "S²": 1.86, "highest_filled_level_eV": -3.46, "dipole_D": 1.63, "spin_in_other_methods": {"LDA": 3, "PBE0": 3, "ωB97M-V": 3, "CCSD(T)": 3}, "next_configuration_eV": 0.63, "starts_tried": 20}, {"distance_Å": 2.4, "screening": 0.000244, "electrons": "25 σ, 22 π, 4 δ", "spin": 3, "S²": 3.76, "highest_filled_level_eV": -3.41, "dipole_D": 1.24, "spin_in_other_methods": {"Hartree–Fock": 1}, "next_configuration_eV": 0.54, "starts_tried": 20}, {"distance_Å": 2.6, "screening": 4.46e-05, "electrons": "25 σ, 22 π, 4 δ", "spin": 3, "S²": 3.76, "highest_filled_level_eV": -3.49, "dipole_D": 1.38, "spin_in_other_methods": {"ωB97M-V": 1, "Hartree–Fock": 1, "MP2": 1, "CCSD(T)": 1}, "next_configuration_eV": 0.39, "starts_tried": 21}, {"distance_Å": 2.8, "screening": -6.06e-05, "electrons": "25 σ, 22 π, 4 δ", "spin": 3, "S²": 3.76, "highest_filled_level_eV": -3.3, "dipole_D": 1.5, "spin_in_other_methods": {"LDA": 1, "ωB97M-V": 1, "Hartree–Fock": 1, "MP2": 1, "CCSD(T)": 1}, "next_configuration_eV": 0.12, "starts_tried": 28}, {"distance_Å": 3.0, "screening": -0.000113, "electrons": "26 σ, 21 π, 4 δ", "spin": 1, "S²": 1.39, "highest_filled_level_eV": -3.53, "dipole_D": 0.12, "next_configuration_eV": 0.04, "starts_tried": 23}]}, "convergence_with_the_basis": [{"distance_Å": 0.3, "r²SCAN_eV": {"double_zeta": 3619.1, "triple_zeta": 3593.7, "quadruple_zeta": 3591.3}, "triple_over_quadruple_in_%": 0.1}, {"distance_Å": 0.7, "r²SCAN_eV": {"double_zeta": 327.7, "triple_zeta": 326.1, "quadruple_zeta": 325.8}, "triple_over_quadruple_in_%": 0.1}, {"distance_Å": 1.3, "r²SCAN_eV": {"double_zeta": 33.32, "triple_zeta": 33.19, "quadruple_zeta": 33.14}, "triple_over_quadruple_in_%": 0.2}, {"distance_Å": 2.0, "r²SCAN_eV": {"double_zeta": 3.446, "triple_zeta": 3.457, "quadruple_zeta": 3.453}, "triple_over_quadruple_in_%": 0.1}], "against_VASP": {"about": "How close VASP's PAW files can come. These are other runs than those above: r²SCAN without spin and with Fermi smearing of 0.3 eV, for the pair and its atoms, so that both codes treat spin and occupations alike. The values are free energies. VASP had its PBE-made files, a cubic box of 11 Å and the stated cutoff. Its error is against PySCF with all electrons, and includes those of its frozen cores, its overlapping spheres, its cutoff and its box, and that of PySCF's basis. The box's reached 3.5% in tests with Cs, at 3 eV. VASP's error is given as a percentage only where the all-electron repulsion is over 3 eV. A null is a run that didn't converge or finish, as VASP's may not where its spheres overlap far.", "values": [{"distance_Å": 0.8, "all_electrons_eV": 207.3, "VASP_eV": {"Mg and Y_sv at 400 eV": 110.1, "Mg_pv and Y_sv at 500 eV": 245.0, "Mg_sv_GW and Y_sv_GW at 900 eV": 230.5}, "error_in_%": {"Mg and Y_sv at 400 eV": -46.9, "Mg_pv and Y_sv at 500 eV": 18.2, "Mg_sv_GW and Y_sv_GW at 900 eV": 11.2}}, {"distance_Å": 0.9, "all_electrons_eV": 139.9, "VASP_eV": {"Mg and Y_sv at 400 eV": 82.61, "Mg_pv and Y_sv at 500 eV": 171.3, "Mg_sv_GW and Y_sv_GW at 900 eV": 149.2}, "error_in_%": {"Mg and Y_sv at 400 eV": -41.0, "Mg_pv and Y_sv at 500 eV": 22.4, "Mg_sv_GW and Y_sv_GW at 900 eV": 6.6}}, {"distance_Å": 1.0, "all_electrons_eV": 97.92, "VASP_eV": {"Mg and Y_sv at 400 eV": 63.32, "Mg_pv and Y_sv at 500 eV": 123.7, "Mg_sv_GW and Y_sv_GW at 900 eV": 100.5}, "error_in_%": {"Mg and Y_sv at 400 eV": -35.3, "Mg_pv and Y_sv at 500 eV": 26.4, "Mg_sv_GW and Y_sv_GW at 900 eV": 2.7}}, {"distance_Å": 1.1, "all_electrons_eV": 69.09, "VASP_eV": {"Mg and Y_sv at 400 eV": 49.34, "Mg_pv and Y_sv at 500 eV": 86.5, "Mg_sv_GW and Y_sv_GW at 900 eV": 69.72}, "error_in_%": {"Mg and Y_sv at 400 eV": -28.6, "Mg_pv and Y_sv at 500 eV": 25.2, "Mg_sv_GW and Y_sv_GW at 900 eV": 0.9}}, {"distance_Å": 1.2, "all_electrons_eV": 48.34, "VASP_eV": {"Mg and Y_sv at 400 eV": 38.43, "Mg_pv and Y_sv at 500 eV": 57.8, "Mg_sv_GW and Y_sv_GW at 900 eV": 48.57}, "error_in_%": {"Mg and Y_sv at 400 eV": -20.5, "Mg_pv and Y_sv at 500 eV": 19.6, "Mg_sv_GW and Y_sv_GW at 900 eV": 0.5}}, {"distance_Å": 1.3, "all_electrons_eV": 33.58, "VASP_eV": {"Mg and Y_sv at 400 eV": 29.15, "Mg_pv and Y_sv at 500 eV": 37.71, "Mg_sv_GW and Y_sv_GW at 900 eV": 33.73}, "error_in_%": {"Mg and Y_sv at 400 eV": -13.2, "Mg_pv and Y_sv at 500 eV": 12.3, "Mg_sv_GW and Y_sv_GW at 900 eV": 0.4}}, {"distance_Å": 1.4, "all_electrons_eV": 23.38, "VASP_eV": {"Mg and Y_sv at 400 eV": 21.66, "Mg_pv and Y_sv at 500 eV": 24.74, "Mg_sv_GW and Y_sv_GW at 900 eV": 23.48}, "error_in_%": {"Mg and Y_sv at 400 eV": -7.3, "Mg_pv and Y_sv at 500 eV": 5.8, "Mg_sv_GW and Y_sv_GW at 900 eV": 0.4}}, {"distance_Å": 1.5, "all_electrons_eV": 16.45, "VASP_eV": {"Mg and Y_sv at 400 eV": 15.92, "Mg_pv and Y_sv at 500 eV": 16.76, "Mg_sv_GW and Y_sv_GW at 900 eV": 16.51}, "error_in_%": {"Mg and Y_sv at 400 eV": -3.2, "Mg_pv and Y_sv at 500 eV": 1.9, "Mg_sv_GW and Y_sv_GW at 900 eV": 0.4}}, {"distance_Å": 1.6, "all_electrons_eV": 11.75, "VASP_eV": {"Mg and Y_sv at 400 eV": 11.67, "Mg_pv and Y_sv at 500 eV": 11.83, "Mg_sv_GW and Y_sv_GW at 900 eV": 11.79}, "error_in_%": {"Mg and Y_sv at 400 eV": -0.7, "Mg_pv and Y_sv at 500 eV": 0.6, "Mg_sv_GW and Y_sv_GW at 900 eV": 0.3}}, {"distance_Å": 1.8, "all_electrons_eV": 6.307, "VASP_eV": {"Mg and Y_sv at 400 eV": 6.375, "Mg_pv and Y_sv at 500 eV": 6.379, "Mg_sv_GW and Y_sv_GW at 900 eV": 6.319}, "error_in_%": {"Mg and Y_sv at 400 eV": 1.1, "Mg_pv and Y_sv at 500 eV": 1.2, "Mg_sv_GW and Y_sv_GW at 900 eV": 0.2}}, {"distance_Å": 2.0, "all_electrons_eV": 3.491, "VASP_eV": {"Mg and Y_sv at 400 eV": 3.526, "Mg_pv and Y_sv at 500 eV": 3.548, "Mg_sv_GW and Y_sv_GW at 900 eV": 3.503}, "error_in_%": {"Mg and Y_sv at 400 eV": 1.0, "Mg_pv and Y_sv at 500 eV": 1.6, "Mg_sv_GW and Y_sv_GW at 900 eV": 0.3}}]}, "notes_on_the_results": {"doubts": ["At 1.5, 1.8, 2, 2.2, 2.6 Å a coupled-cluster amplitude is over 0.25, so one determinant describes the pair poorly, and MP2 and CCSD(T) are less sure there."]}, "run_times": ["a free atom's levels in PySCF, in r²SCAN and then Hartree–Fock, to choose its frozen core, 2 runs (1 atoms): 2 to 4 s each on 16 vCPUs (AMD EPYC).", "all-electron runs of a free atom in PySCF: a search of its configurations in r²SCAN, and then LDA, PBE0, ωB97M-V, Hartree–Fock, MP2 and CCSD(T), 2 runs (1 atoms): 10 to 235 s each on 16 vCPUs (AMD EPYC).", "all-electron runs of the pair at each distance in PySCF: a search of its configurations in r²SCAN, and then LDA, PBE0, ωB97M-V, Hartree–Fock, MP2 and CCSD(T) (2 atoms): 4,575 s on 32 vCPUs (Intel Xeon).", "a search of the pair's configurations, in all-electron Hartree–Fock in PySCF (2 atoms): 1,781 s on 16 vCPUs (AMD EPYC).", "all-electron runs of a free atom in PySCF, from each high-spin filling of its s and d orbitals: r²SCAN, LDA, PBE0, ωB97M-V, Hartree–Fock, MP2 and CCSD(T) (1 atoms): 171 s on 16 vCPUs (AMD EPYC).", "all-electron r²SCAN single points without spin in PySCF, of the pair and its atoms (2 atoms): 68 s on 16 vCPUs (AMD EPYC)."]}